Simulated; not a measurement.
{"subject": "Segregation of W to the coincidence interface of Cu(111) with Ta-terminated WC-type TaN(0001)", "series": ["Guests at the coincidence interface of Cu(111) with Ta-terminated WC-type TaN(0001), in which the guest changes", "W at the interfaces of Cu (fcc), in which the other material or the faces that meet changes"], "method": "Plane-wave PAW r²SCAN, at a cutoff of 510 eV, with no spin–orbit coupling, zero-point energy or entropy. The periodic cell has 147 sites and one guest for every 0.66 nm² of the interface, 8.8 Å from its images. Its size is fixed, and its second interface, whose atoms are held, is 14.7 Å away across the Cu. The learned potential PET-MAD proposed forms at the interface from 19 starts. r²SCAN relaxed 6 of those forms, mostly the likeliest to be lowest. The perfect crystal, in a cell of 108 sites, was searched likewise. The starts had the guest both on sites and in holes, and an atom that it replaces goes to the perfect crystal. A guest beside a vacancy wasn't tried, and a large one may lie lower there. Nor was it tried on the sites of the TaN or inside that, where it may lie lower. Relaxations ran to 0.015 eV/Å, looser than the program's default, on 6 k-points with a Gaussian smearing of 0.25 eV. Each energy is a single point on 33 k-points, at a smearing of 0.15 eV, with a search for lower electronic states, extrapolated to no smearing. In those the program solves a few k-points and interpolates to the rest, which isn't its default, and the search's trials take a coarser mesh. The other cells' meshes are about as dense. The other methods are such single points on r²SCAN's lowest structures, scaled to their own volume of Cu: PBEsol (480 eV, lengths × 0.9964) and RPBE (480 eV, lengths × 1.0269). Neighbours are an element's atoms up to 1.25 times as far as its nearest. A segregation energy is a form's energy less that of the guest's lowest form in the perfect crystal, so a negative one means that the interface binds it. Whether the guest would dissolve or precipitate isn't tested.", "known_errors": "In our tests on 6 cases at interfaces, twice the area moved the lowest segregation energy by 0.04 eV on average (8% of the mean size, and at most 0.11 eV), and the change in the work of separation by 0.07 eV on average (8% of the mean size, and at most 0.18 eV). Harder searches on other potentials found a form over 0.05 eV lower, in the bulk or at the interface, in none of 20 random cases, and on the faces in 4 of 20. None of those tests had a compound wire or SiO2. ", "lab_check": "Too few measurements could be compared to pass or fail our segregation energies at interfaces. Against the only one, a loosely measured enthalpy at Al's interface with Al₂O₃, r²SCAN bound the guest too weakly, by 57% of the measured size.", "clean_interface": {"method": "r²SCAN", "surface_cells_of_wire_and_partner": [4, 3], "angle_between_their_shortest_lattice_vectors_deg": 30.0, "wire_strain_percent": 0, "partner_principal_strains_percent": [-0.6, -0.6], "wire_thickness_A": 14.7, "partner_thickness_A": 11.0, "wire_atoms_in_a_full_layer": 12, "wire_atoms_added_at_the_interface": 0, "wires_outer_layers": [{"atoms": 12, "spacing_from_the_partners_first_layer_A": 2.31}], "pairs_across_the_interface": {"Cu-N": {"shortest_A": 3.84}, "Cu-Ta": {"shortest_A": 2.54, "within_3.62_A": {"pairs_per_nm2": 54.2, "mean_A": 2.9}}}, "work_of_separation_J_m2": 3.86, "work_of_parting_one_layer_within_the_wire_J_m2": 3.1, "found_by": "learned potentials' searches over translations and the number of the wire's atoms, with the lowest forms relaxed in r²SCAN. The orientation and termination were chosen, and the interface was kept sharp."}, "in_the_perfect_crystal": [{"form": "in place of Cu", "r²SCAN": {"site_without_the_guest": {"neighbours": "12 Cu at a mean 2.53 Å", "Voronoi_volume_A3": 11.4}, "guest_to_neighbours_A": {"Cu": [2.57, 2.57, 2.57, 2.57, 2.57, 2.57, 2.57, 2.57, 2.57, 2.57, 2.57, 2.57]}, "guest_Voronoi_volume_A3": 12.0, "largest_move_of_the_host_A": 0.04, "guest_Bader_charge_e": 0.57}}], "at_the_interface": [{"form": "in place of Cu, 1.2 Å from the plane (the roomiest site)", "such_places_per_nm2": 13.55, "r²SCAN": {"site_without_the_guest": {"neighbours": "9 Cu at a mean 2.54 Å and 3 Ta at a mean 2.93 Å", "Voronoi_volume_A3": 12.6}, "guest_to_neighbours_A": {"Cu": [2.46, 2.57, 2.6, 2.6, 2.61, 2.61, 2.66, 2.68, 2.7], "Ta": [2.55, 3.03, 3.03]}, "guest_Voronoi_volume_A3": 13.3, "largest_move_of_the_host_A": 0.15, "guest_Bader_charge_e": 0.14, "segregation_energy_eV": -1.12}}, {"form": "in place of Cu, 1.1 Å from the plane", "such_places_per_nm2": 4.52, "r²SCAN": {"site_without_the_guest": {"neighbours": "9 Cu at a mean 2.54 Å and 3 Ta at a mean 2.82 Å", "Voronoi_volume_A3": 12.3}, "guest_to_neighbours_A": {"Cu": [2.47, 2.48, 2.49, 2.68, 2.68, 2.69, 2.7, 2.7, 2.7], "Ta": [2.73, 2.76, 2.78]}, "guest_Voronoi_volume_A3": 13.1, "largest_move_of_the_host_A": 0.19, "guest_Bader_charge_e": -0.1, "segregation_energy_eV": -0.71}}, {"form": "in place of Cu, 3.2 Å from the plane (the tightest site)", "such_places_per_nm2": 4.52, "r²SCAN": {"site_without_the_guest": {"neighbours": "12 Cu at a mean 2.53 Å", "Voronoi_volume_A3": 11.5}, "guest_to_neighbours_A": {"Cu": [2.54, 2.54, 2.54, 2.57, 2.57, 2.57, 2.59, 2.59, 2.59, 2.59, 2.59, 2.59]}, "guest_Voronoi_volume_A3": 12.0, "largest_move_of_the_host_A": 0.05, "guest_Bader_charge_e": 0.57, "segregation_energy_eV": -0.28}}, {"form": "in place of Cu, 3.2 Å from the plane", "such_places_per_nm2": 13.55, "r²SCAN": {"site_without_the_guest": {"neighbours": "12 Cu at a mean 2.53 Å", "Voronoi_volume_A3": 11.5}, "guest_to_neighbours_A": {"Cu": [2.55, 2.55, 2.56, 2.56, 2.56, 2.56, 2.56, 2.58, 2.58, 2.59, 2.61, 2.61]}, "guest_Voronoi_volume_A3": 12.0, "largest_move_of_the_host_A": 0.19, "guest_Bader_charge_e": 0.58, "segregation_energy_eV": -0.09}}, {"form": "near a site of Cu, whose atom it has pushed into a hole, 1.1 Å from the plane", "such_places_per_nm2": 13.55, "r²SCAN": {"site_without_the_guest": {"neighbours": "9 Cu at a mean 2.54 Å and 3 Ta at a mean 2.93 Å", "Voronoi_volume_A3": 12.6}, "guest_off_that_site_A": 0.82, "guest_to_neighbours_A": {"Cu": [2.41, 2.45, 2.48, 2.49, 2.51, 2.61, 2.64, 2.77, 2.99], "Ta": [2.64, 2.87, 3.0]}, "guest_Voronoi_volume_A3": 12.8, "largest_move_of_the_host_but_for_the_pushed_atom_A": 0.96, "guest_Bader_charge_e": 0.13, "segregation_energy_eV": 0.4}}, {"form": "near a site of Cu, whose atom it has pushed into a hole, 1.1 Å from the plane", "such_places_per_nm2": 4.52, "r²SCAN": {"site_without_the_guest": {"neighbours": "9 Cu at a mean 2.54 Å and 3 Ta at a mean 2.82 Å", "Voronoi_volume_A3": 12.3}, "guest_off_that_site_A": 0.82, "guest_to_neighbours_A": {"Cu": [2.42, 2.43, 2.46, 2.46, 2.5, 2.57, 2.72, 2.76], "Ta": [2.71, 2.71, 3.37]}, "guest_Voronoi_volume_A3": 12.8, "largest_move_of_the_host_but_for_the_pushed_atom_A": 1.35, "guest_Bader_charge_e": 0.17, "segregation_energy_eV": 0.48}}], "lowest_form": {"segregation_energy_eV": {"r²SCAN": -1.12, "PBEsol": -1.01, "RPBE": -1.1}, "agreement": "The methods agree on the sign. In r²SCAN, PBEsol and RPBE the interface binds the guest. They span 0.11 eV, or 10% of the largest."}, "cohesion": {"method": "The cell is parted between its two materials by 13 Å of vacuum, with a dipole correction, and relaxed. The change in the work of separation is the guest's energy on the faces less that in its lowest form at the interface (Rice and Wang's measure), so a positive one strengthens it and a negative one embrittles it. This is ideal brittle parting, with no plasticity, and it matters only as far as the guest gathers there. r²SCAN relaxed 10 of the potential's forms on the faces. The two materials stay joined at the cell's second interface.", "lab_check": "This sort missed its lab check, of the sign of a guest's effect on adhesion. With the guest in the lowest form that counted on either face, r²SCAN (in some cases r²SCAN+rVV10) had the right sign in 12 of 13 cases where it lowers a measured adhesion, and in 6 of 11 where it raises one (3 of 11 before we found values on oxides' faces unsound, and stopped counting them). With the guest kept on the wire's face those were 9 of 13 and 9 of 11. Most of the measurements are loose, and a bare face can be far more reactive than a real one.", "doubts": ["Some of these results are doubtful; see the notes after them."], "with_the_guest_on_the_face_of_the_wire": {"form": "in place of Cu, 1.9 Å beneath the outermost plane of the face of Cu", "r²SCAN": {"site_without_the_guest": {"neighbours": "12 Cu at a mean 2.52 Å", "Voronoi_volume_A3": 11.3}, "guest_to_neighbours_A": {"Cu": [2.53, 2.53, 2.53, 2.56, 2.56, 2.57, 2.57, 2.57, 2.57, 2.62, 2.62, 2.62]}, "guest_Voronoi_volume_A3": 12.0, "largest_move_of_the_host_A": 0.13, "guest_Bader_charge_e": 0.61, "change_in_work_function_eV": -0.01, "segregation_energy_eV": 0.02}, "change_in_work_of_separation_eV_per_guest": {"r²SCAN": 1.13, "PBEsol": 1.03, "RPBE": 1.11}, "at_this_coverage": {"r²SCAN": {"J_m2": 0.27, "percent_of_the_clean_work": 7.1}}, "agreement": "The methods agree on the sign. In r²SCAN, PBEsol and RPBE it raises the work of this parting, which isn't the easiest. They span 0.10 eV, or 9% of the largest."}, "with_the_guest_on_the_face_of_the_other_material": {"form": "added, 1.9 Å beyond the outermost plane of the face of TaN", "r²SCAN": {"guest_to_neighbours_A": {"Ta": [2.57, 2.57, 2.57]}, "largest_move_of_the_host_A": 0.05, "guest_Bader_charge_e": -0.68, "change_in_work_function_eV": -0.86, "segregation_energy_eV": -0.36}, "change_in_work_of_separation_eV_per_guest": {"r²SCAN": 0.76, "PBEsol": 1.18}, "at_this_coverage": {"r²SCAN": {"J_m2": 0.18, "percent_of_the_clean_work": 4.7}}}, "notes_on_the_results": {"doubts": ["In r²SCAN, on the faces, the cell without the guest is magnetic, which may be an artefact.", "The clean Cu parts more easily within itself, so this isn't where the joint would break, and its own atoms may also gain by staying on the other face."]}}, "structure": {"about": "The lowest form at the interface, relaxed in r²SCAN, in Å, from the guest outwards. The interface is normal to z.", "cell": [[7.585, 4.379, 0.0], [-7.585, 4.379, 0.0], [0.0, 0.0, 25.724]], "atoms": "W 0.00 0.00 0.00; Cu 1.26 2.11 -0.04; Ta -0.57 -0.96 2.30; Cu 1.22 0.60 -2.18; Cu -1.55 2.08 -0.10; Cu 2.59 -0.25 -0.10; Cu -2.59 -0.27 -0.12; Cu 1.02 -2.40 -0.10; Cu -1.39 0.58 -2.18; Cu -1.35 -2.32 -0.02; Cu -0.12 -1.59 -2.18; Ta 1.97 0.55 2.24; Ta -0.51 1.99 2.23; Cu -0.11 2.72 -2.15; Cu 2.40 -1.64 -2.15; N 0.30 0.54 3.71; Cu -2.62 -1.64 -2.17; Ta 2.02 -2.37 2.24; Ta -3.07 0.56 2.24; Cu -0.02 4.07 -0.08; Cu 3.59 2.05 -0.12; Cu 2.42 2.81 -2.17; Cu 3.72 0.59 -2.18; Cu -3.90 2.05 -0.03; Cu -0.10 1.30 -4.23; Cu -2.67 2.81 -2.16; N 0.32 -2.39 3.73; N -2.25 -0.91 3.73; Cu 1.16 -0.88 -4.23; Ta -0.56 -3.83 2.25; Cu -3.88 0.60 -2.17; Ta -3.06 -2.39 2.24; Cu -1.37 -0.88 -4.23; N 2.83 -0.91 3.72; N -2.22 2.00 3.71; Cu 5.06 0.01 -0.05; Cu 2.44 1.32 -4.24; Cu -5.07 -0.01 -0.06; N 2.83 2.00 3.72; N 0.30 3.47 3.71; Ta 4.51 -0.93 2.25; Cu -2.64 1.32 -4.24; Cu -0.10 -3.08 -4.23; Ta -0.54 -0.92 5.15; Ta 1.99 0.54 5.14; Ta -0.54 2.00 5.14; Cu 1.15 3.49 -4.23; Cu -1.37 3.49 -4.21; Cu 3.67 -0.89 -4.23; Cu -3.89 -0.88 -4.23; Ta 1.99 -2.38 5.14; Ta -3.07 0.54 5.14; N -4.75 0.54 3.71; Ta -5.61 -0.93 2.25; Cu -0.11 -0.16 -6.29; Ta -0.54 -3.84 5.14; Ta -3.07 -2.38 5.14; N 5.36 0.54 3.71; N 0.30 0.55 6.59; Cu 6.27 0.58 -2.14; Cu 4.97 1.29 -4.23; Cu 1.16 2.03 -6.29; Cu 2.42 -0.16 -6.29; Cu -1.37 2.03 -6.29; Cu -5.16 1.30 -4.22; Cu -6.42 0.56 -2.16; Cu 1.16 -2.35 -6.29; Cu -2.63 -0.16 -6.29; Cu -1.37 -2.35 -6.29; Ta 4.52 -0.92 5.14; N 0.31 -2.38 6.59; N -2.23 -0.91 6.59; N 2.83 -0.91 6.59; N -2.22 2.00 6.59; N 2.83 2.00 6.59; N 0.30 3.46 6.59; Cu -0.11 4.21 -6.29; Cu 3.69 2.03 -6.29; Ta -5.60 -0.92 5.14; Cu -3.90 2.03 -6.29; Cu 4.95 -0.17 -6.28; Ta -0.54 -0.91 8.04; Cu -5.16 -0.17 -6.28; N -4.75 0.54 6.59; Ta 1.99 0.55 8.04; Ta -0.54 2.01 8.04; Cu 1.15 0.56 -8.35; Cu -1.37 0.56 -8.35; Cu -0.11 -1.64 -8.35; N 5.36 0.54 6.59; Ta 1.99 -2.37 8.04; Ta -3.07 0.55 8.04; Cu -0.11 2.76 -8.35; Cu 2.42 -1.62 -8.35; Cu -2.63 -1.62 -8.35; Ta -0.54 -3.83 8.04; Ta -3.07 -2.37 8.04; Cu 2.42 2.74 -8.35; Cu 3.68 0.56 -8.35; Cu -2.63 2.74 -8.35; Cu -3.91 0.56 -8.35; Ta 4.52 -0.91 8.04; N 0.30 0.54 9.46; N 0.31 -2.37 9.46; N -2.23 -0.91 9.46; Ta -5.59 -0.91 8.03; N 2.83 -0.91 9.46; N -2.22 2.01 9.46; N 2.84 2.01 9.46; N 0.30 3.47 9.46; Cu 6.20 0.56 -8.34; Cu -0.13 1.32 -10.41; Cu 1.15 -0.91 -10.42; Cu -1.34 -0.91 -10.41; Cu -6.43 0.56 -8.35; N -4.75 0.54 9.46; Cu 2.39 1.25 -10.41; Cu -2.67 1.25 -10.41; Cu -0.14 -3.13 -10.41; N 5.36 0.54 9.46; Ta -0.55 -0.94 10.93; Cu 1.19 3.47 -10.41; Cu -1.38 3.47 -10.41; Cu 3.72 -0.91 -10.41; Ta 1.98 0.57 10.93; Ta -0.51 2.01 10.93; Cu -3.91 -0.91 -10.42; Ta 2.02 -2.37 10.93; Ta -3.08 0.57 10.93; Ta -0.55 -3.81 10.93; Ta -3.04 -2.37 10.93; Cu 4.93 1.32 -10.41; Cu -5.18 1.32 -10.41; Ta 4.51 -0.93 10.93; Ta -5.61 -0.93 10.93; Cu -0.03 -0.03 -12.48; Cu 1.15 2.01 -12.52; Cu 2.50 -0.33 -12.48; Cu -1.55 2.01 -12.48; Cu 0.98 -2.37 -12.48; Cu -2.56 -0.33 -12.48; Cu -1.38 -2.37 -12.52; Cu 3.50 2.01 -12.48; Cu -0.03 4.05 -12.48; Cu -3.91 2.01 -12.52; Cu 5.03 -0.03 -12.48; Cu -5.08 -0.03 -12.48"}, "run_times": ["relaxations with the learned potential PET-MAD, which propose the guest's sites, 3 runs (108 to 147 atoms): 102 to 472 s each on 16 vCPUs (AMD EPYC, Intel Xeon).", "r²SCAN relaxation, 4 runs (108 to 109 atoms): 95 to 2,193 s each on 8 vCPUs (AMD EPYC, Intel Xeon).", "r²SCAN single point, with a search for lower electronic states, in the DFT code, 3 runs (108 to 147 atoms): 36 to 220 s each on one H200.", "r²SCAN single point, with a search for lower electronic states, in the DFT code (108 atoms): 615 s on 16 vCPUs (Intel Xeon).", "PBEsol stresses of the perfect crystal, for its lattice, in the DFT code (1 atoms): 4 s on 16 vCPUs (AMD EPYC).", "PBEsol single point, with a search for lower electronic states, in the DFT code, 2 runs (108 to 147 atoms): 392 to 542 s each on 16 vCPUs (AMD EPYC, Intel Xeon).", "PBEsol single point, with a search for lower electronic states, in the DFT code, 2 runs (108 to 147 atoms): 22 to 85 s each on one H200.", "RPBE stresses of the perfect crystal, for its lattice, in the DFT code (1 atoms): 5 s on 16 vCPUs (AMD EPYC).", "RPBE single point, with a search for lower electronic states, in the DFT code, 2 runs (108 to 147 atoms): 699 to 888 s each on 16 vCPUs (AMD EPYC, Intel Xeon).", "RPBE single point, with a search for lower electronic states, in the DFT code, 5 runs (108 to 148 atoms): 30 to 167 s each on one H100.", "r²SCAN relaxation, in which at least one calculation stopped for want of memory, 4 runs: 510 to 5,899 s each on 8 vCPUs (AMD EPYC, AMD EPYC 9755, Intel Xeon).", "r²SCAN relaxation, 4 runs (147 atoms): 336 to 1,871 s each on 16 vCPUs (AMD EPYC, Intel Xeon).", "r²SCAN relaxation, in which at least one calculation stopped for want of memory, 5 runs: 621 to 1,254 s each on 16 vCPUs (AMD EPYC, Intel Xeon).", "r²SCAN relaxation, 5 runs (147 to 148 atoms): 464 to 828 s each on 32 vCPUs (AMD EPYC, AMD EPYC 9755, Intel Xeon).", "r²SCAN relaxation, 13 runs (147 to 148 atoms): 17 to 99 s each on one H100.", "r²SCAN single point, with a search for lower electronic states, in the DFT code, 9 runs (147 to 148 atoms): 40 to 330 s each on one H100.", "PBEsol single point, with a search for lower electronic states, in the DFT code, 4 runs (147 to 148 atoms): 39 to 82 s each on one H100.", "r²SCAN single point, with a search for lower electronic states, in the DFT code, in which at least one calculation stopped for want of memory (147 atoms): 4,611 s on 16 vCPUs (AMD EPYC).", "RPBE single point, with a search for lower electronic states, in the DFT code (147 atoms): 85 s on one H200."]}